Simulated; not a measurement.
{"formula": "Ca2ZrSnO6", "space_group": "R3", "property": "Seebeck coefficient against doping and temperature", "of": {"carriers": "holes"}, "method": {"name": "Boltzmann equation at a constant relaxation time, on r²SCAN's bands with spin–orbit coupling", "program": "The DFT code and BoltzTraP2 26.3.1", "known_error": "In our only tests with gaps over 1 eV in r²SCAN, on three oxides and TiCoSb, whose gaps reach 2.2 eV, it fell short of all 14 measured coefficients, typically by a third."}, "notes": ["BoltzTraP2 interpolated the bands from 222 k-points that symmetry leaves distinct, and misses further points near the edges by about 1 meV.", "Each mass is that of one parabolic band with as many holes and the same conductivity or Seebeck coefficient.", "The values without an axis are for grains of all orientations side by side.", "While one sign of carrier conducts, the coefficient depends on how the relaxation time changes with energy, and not on its length. The second set of values has scattering in proportion to the density of states, which in doped crystals missed measurements by more, nearly always falling short, and sometimes had the wrong sign.", "Doping only moves the Fermi level in the static crystal's bands, which is crude at 10²¹ per cm³. Phonon drag and polarons are left out, and whether the crystal can be so doped or so heated isn't calculated.", "The remaining notes are on the crystal's structure and ground state.", "The gap in r²SCAN is typically 20 to 30% too narrow, by our tests."], "caution": "Some of these results are doubtful; see the notes after them.", "structure": {"cell": {"a": 5.631, "c": 14.148}, "sites": [["Ca", "3a", 0, 0, 0], ["Ca", "3a", 0, 0, 0.4991], ["Zr", "3a", 0, 0, 0.2274], ["Sn", "3a", 0, 0, 0.7259], ["O", "9b", 0.0771, 0.344, 0.799], ["O", "9b", 0.0805, 0.732, 0.3002]], "relaxed_in": "r²SCAN", "starting_structure": "a calculated one from the Alexandria database"}, "values": {"net_doping_per_cm3": [1e+18, 1e+19, 1e+20, 1e+21], "seebeck_coefficient_microvolt_per_K": {"300 K": [819, 621, 422, 225], "600 K": [879, 681, 482, 285], "900 K": [923, 725, 527, 329]}, "seebeck_coefficient_with_scattering_by_density_of_states_microvolt_per_K": {"300 K": [780, 581, 384, 195], "600 K": [866, 668, 470, 274], "900 K": [917, 719, 521, 324]}, "seebeck_coefficient_by_axis_microvolt_per_K": {"a": {"300 K": [819, 620, 422, 224], "600 K": [869, 670, 472, 273], "900 K": [910, 712, 514, 316]}, "c": {"300 K": [820, 621, 423, 228], "600 K": [904, 706, 508, 311], "900 K": [950, 752, 553, 356]}}, "conductivity_over_relaxation_time_1e18_per_ohm_m_s": {"300 K": [0.0047, 0.047, 0.47, 4.4], "600 K": [0.0031, 0.031, 0.31, 3.0], "900 K": [0.0025, 0.025, 0.25, 2.5]}, "conductivity_over_relaxation_time_by_axis_1e18_per_ohm_m_s": {"a": {"300 K": [0.0052, 0.052, 0.52, 4.9], "600 K": [0.0033, 0.033, 0.33, 3.2], "900 K": [0.0025, 0.025, 0.25, 2.5]}, "c": {"300 K": [0.0037, 0.037, 0.37, 3.4], "600 K": [0.0027, 0.027, 0.27, 2.7], "900 K": [0.0025, 0.025, 0.25, 2.5]}}, "fermi_level_below_the_valence_band_top_eV": {"300 K": [-0.19, -0.13, -0.07, -0.01], "600 K": [-0.44, -0.32, -0.2, -0.08], "900 K": [-0.7, -0.52, -0.34, -0.16]}, "conductivity_mass_in_electron_masses": {"300 K": [6.0, 6.0, 6.0, 6.4], "600 K": [9.0, 9.0, 9.1, 9.4], "900 K": [11, 11, 11, 11]}, "seebeck_mass_in_electron_masses": {"300 K": [12, 12, 12, 12], "600 K": [9.9, 9.9, 9.9, 9.7], "900 K": [9.3, 9.3, 9.3, 9.2]}, "highest_power_factor_over_relaxation_time_1e10_W_per_m_K2_s": {"300 K": 22, "600 K": 24, "900 K": 27}, "doping_at_that_power_factor_per_cm3": {"300 K": 1e+21, "600 K": 1e+21, "900 K": 1e+21}, "seebeck_coefficient_at_that_power_factor_microvolt_per_K": {"300 K": 225, "600 K": 285, "900 K": 329}, "gap_of_these_bands_eV": 4.91}, "ground_state": {"method": "r²SCAN", "program": "dft", "energy_above_hull_meV_per_atom": 21, "magnetic_order": "none"}, "notes_on_the_results": {"notes": ["The holes are so heavy that they may hop rather than move in bands, which the calculation assumes.", "The bands have a gap of 4.91 eV, against a gap of 4.91 eV without spin–orbit coupling.", "Within 0.3 eV of their top, the valence bands have maxima at a point near k = (0.37, −0.33, 0.59) (6 valleys), at the zone-boundary point k = (0.5, 0, 0.5) (3 valleys, 0.01 eV lower), at the zone-boundary point k = (0.5, 0, 0.5) (3 valleys, 0.09 eV lower), at the zone-boundary point k = (0, 0, 1.5) (one valley, in one spin–orbit branch, 0.15 eV lower) and further off at other points. Here k is in the reciprocal axes of the conventional cell. Valleys with a barrier of under 15 meV between them count as one. Where the coupling parts the spins, a valley that is named for a point may lie beside it.", "The highest power factor is sought among the dopings of 10¹⁷ to 10²¹ per cm³ that give the coefficient the carriers' own sign, and leave the Fermi level within 0.5 eV of the gap. At 300, 600 and 900 K it is still rising at one of those limits.", "The remaining notes are on the crystal's structure and ground state.", "The crystal lies 21 meV per atom above another structure of this formula, one from our own calculations in space group P2_1/c."]}, "run_times": {"this_property": ["r²SCAN+SOC single point with band energies, 2 runs (10 atoms, 4×4×4 k-mesh): 14 s (bands at 60 k-points) and 33 s (bands at 191 k-points) on 16 vCPUs (Intel Xeon).", "r²SCAN+SOC single point with band energies (10 atoms, 4×4×4 k-mesh, bands at 7 k-points): 31 s on 4 vCPUs (Intel Xeon).", "BoltzTraP2, band interpolation and Boltzmann transport (10 atoms, 26 bands, 222 irreducible k-points): 14 s on 4 vCPUs (Intel Xeon).", "BoltzTraP2, band interpolation and search for valleys (10 atoms, 26 bands, 222 irreducible k-points): 6 s on 4 vCPUs (Intel Xeon).", "Together these used 16 vCPU-minutes."]}}